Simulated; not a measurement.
{"formula": "BiAsSe3", "space_group": "P2_1/m", "property": "electronic permittivity and Born charges", "method": {"name": "HSE06 perturbation theory, with the ions held, on the structure from r²SCAN+rVV10", "program": "dft", "known_error": "In our tests of HSE06 on 19 crystals without moments, the electronic permittivity was typically 2% from the measured one, and at worst 35% too low."}, "notes": ["The values leave out spin–orbit coupling.", "The remaining notes are on the crystal's structure and ground state.", "Without spin–orbit coupling, the gap in r²SCAN+rVV10 of a compound of Pb, Bi or Po can be far wider than the real one, as it is in PbTe and Bi₂Te₃.", "With spin–orbit coupling a gap in r²SCAN+rVV10 is usually too narrow, so it needn't be nearer the real one than the gap without."], "caution": "Some of these results are doubtful; see the notes after them.", "structure": {"cell": {"a": 7.271, "b": 4.131, "c": 10.79, "beta": 108.06}, "sites": [["Bi", "2e", 0.2299, 0.25, 0.4986], ["As", "2e", 0.6315, 0.25, 0.14], ["Se", "2e", 0.0034, 0.25, 0.666], ["Se", "2e", 0.3005, 0.25, 0.0021], ["Se", "2e", 0.5091, 0.25, 0.3353]], "relaxed_in": "r²SCAN+rVV10", "starting_structure": "a calculated one from the Alexandria database"}, "values": {"electronic_permittivity": null, "refractive_index": null, "principal_refractive_indices": null, "birefringence": null, "reflectance_below_the_gap": null, "electronic_polarisability_Å3_per_formula_unit": null, "electronic_permittivity_tensor": null, "born_charges_e": null}, "ground_state": {"method": "r²SCAN+rVV10", "program": "dft", "energy_above_hull_meV_per_atom": 133, "magnetic_order": "none"}, "notes_on_the_results": {"notes": ["Those differ slightly, which adds to the error of any difference between the runs, and can by itself fail a check.", "The numbers that follow are only as calculated, and are too unsure to count as results. The response to a field didn't converge with the k-points of our usual mesh, and no finer one was run.", "Electronic permittivity ε∞, with the ions held: 12.13 along b, and from 8.56 to 13.40 in the plane of a and c, with a mean of 11.37. Well below the gap and above the vibrations, the mean gives a refractive index of 3.371, and the birefringence is 0.734.", "Born charges in e, as means over directions: Bi +4.95 (principal values +3.29, +5.28 and +6.27), As +3.68 (principal values +0.42, +3.99 and +6.62), Se1 −3.06 (principal values −3.68, −3.21 and −2.30), Se2 −2.11 (principal values −4.31, −2.21 and +0.17), Se3 −3.44 (principal values −6.02, −2.27 and −2.03).", "Where the gap without exact exchange is narrow or closed, as it is here, HSE06's electronic permittivity can be far off.", "The structure's stability wasn't tested in HSE06. In r²SCAN+rVV10 a vibration at Γ is imaginary, at 46i cm⁻¹."]}, "run_times": {"this_property": ["HSE06 single point (10 atoms, 30 k-points): 44 s on 16 vCPUs (Intel Xeon).", "HSE06 DFPT permittivity and Born charges with their ground state (10 atoms, 30 k-points): 23 min on 32 vCPUs (Intel Xeon).", "r²SCAN DFPT permittivity and Born charges with their ground state (10 atoms, 30 k-points): 2.1 min on 16 vCPUs (Intel Xeon).", "r²SCAN DFPT permittivity and Born charges with their ground state (10 atoms, 80 k-points, further k-points of its own for the field's response): 1.7 min on 16 vCPUs (Intel Xeon).", "Together these used 13 vCPU-hours."]}}